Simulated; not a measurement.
{"formula": "NbRh3", "space_group": "Pm-3m", "property": "relaxed structure and ground state", "method": {"name": "BEEF-vdW", "program": "VASP 6.6.1", "in_general": "The crystal is relaxed with density functional theory in VASP, a plane-wave PAW code, using BEEF-vdW, a nonlocal van der Waals functional that was trained on molecules, solids and surfaces, with spin. DFT starts from a learned potential's guess (PET-MAD or PET-OMat) where that lies near the starting structure, and from the starting structure too where the guess goes far. A few collinear magnetic orders are tried wherever a moment survives, and the relaxation keeps the starting symmetry unless such an order lowers it. All this is at 0 K, for perfectly ordered crystals, without zero-point energy, spin–orbit coupling or a Hubbard U. VASP gives the energies, forces and stresses, and our own optimiser moves the atoms and the cell, with the stress corrected for the finite cutoff."}, "values": {"volume_Å3_per_atom": 14.93, "density_g_per_cm3": 11.17, "formation_energy_eV_per_atom": -0.519, "band_gap_eV": 0.0, "magnetic_order": "none"}, "structure": {"cell": {"a": 3.908}, "sites": [["Nb", "1a", 0, 0, 0], ["Rh", "3c", 0, 0.5, 0.5]], "relaxed_in": "BEEF-vdW", "starting_structure": "a measured one from the Crystallography Open Database", "before_relaxation": {"space_group": "Pm-3m", "cell": {"a": 3.857}, "sites": [["Nb", "1a", 0, 0, 0], ["Rh", "3c", 0, 0.5, 0.5]]}}, "measured": ["Measured at an unlisted temperature: a = 3.857 Å (Transactions of the Metallurgical Society of AIME 230, 1250, 1964; COD 1539040). The relaxed volume is 4.0% larger."], "notes_on_the_results": {"notes": ["Relaxed NbRh₃: space group Pm-3m, 4 atoms in the primitive cell, 14.93 Å³ per atom, 11.17 g/cm³", "Neighbours: Nb has 12 Rh at 2.76 Å [cuboctahedron]. Rh has 4 Nb at 2.76 Å and 8 Rh at 2.76 Å [cuboctahedron]. The shortest Nb–Nb distance is 3.91 Å.", "Formation energy: −0.519 eV per atom, from bcc Nb (space group Im-3m) and fcc Rh (space group Fm-3m).", "Magnetism: no moments. No lower state came from starting with parallel spins.", "Band gap (BEEF-vdW): none, so it is a metal. The density of states at the Fermi level, averaged over about 0.1 eV, is 0.59 per eV per atom."]}, "run_times": {"this_calculation": ["VASP, BEEF-vdW single point, 3 runs (4 atoms, light settings): from 19 s (5×5×5 k-mesh, spin-polarised) to 25 s (500 k-points, spin-polarised) on 16 vCPUs (AMD EPYC), summing to 66 s.", "The learned potential PET-OMat, finite-difference Hessian to precondition DFT's relaxation, 2 runs (4 atoms): 8 to 9 s each on 4 vCPUs (AMD EPYC).", "VASP, BEEF-vdW relaxation, 2 runs (4 atoms, 3 steps): 48 s (500 k-points) and 91 s (2,048 k-points) on 16 vCPUs.", "VASP, BEEF-vdW single point with band energies (4 atoms, 686 k-points, bands at 85 k-points): 45 s on 16 vCPUs (AMD EPYC).", "Together these used 68 vCPU-minutes."]}}